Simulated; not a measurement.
{"formula": "CaPd2Bi", "space_group": "Pmmn", "property": "Bader charges", "method": {"name": "r²SCAN, with Bader's analysis of the density", "program": "our DFT code", "known_error": "In our tests on over 100 crystals, our DFT code's and VASP's mean charges of an element differed by 0.01 e in the median, and by about 0.3 e at most, in perchlorates, where our DFT code's match a calculation with all the electrons."}, "notes": ["A Bader charge is not an oxidation state: in a salt it's usually smaller, and in an alloy it also counts how the atoms share the space.", "Our own script averages the atoms' charges, and gives any maximum of the density on a bond between two like atoms of a non-metal or metalloid to those atoms.", "Electrons between the atoms, as in an electride, count as an atom's unless the density has a maximum there.", "The values leave out spin–orbit coupling."], "caution": "The crystal's structure or ground state is in some doubt; see the notes after the results.", "structure": {"origin_choice": 2, "cell": {"a": 4.773, "b": 6.841, "c": 5.304}, "sites": [["Ca", "2a", 0.25, 0.25, 0.1808], ["Pd", "4e", 0.25, 0.035, 0.6484], ["Bi", "2b", 0.25, 0.75, 0.2602]], "relaxed_in": "r²SCAN", "starting_structure": "a calculated one from the Alexandria database"}, "values": {"mean_charges_e": {"Ca": 1.41, "Pd": -0.64, "Bi": -0.13}, "mean_basin_volumes_Å3": {"Ca": 13.7, "Pd": 22.4, "Bi": 28.1}}, "ground_state": {"method": "r²SCAN", "program": "our DFT code", "energy_above_hull_meV_per_atom": 20, "magnetic_order": "none"}, "notes_on_the_results": {"notes": ["The remaining notes are on the crystal's structure and ground state.", "Learned potentials relaxed some other structures of this formula and put them higher, and DFT didn't calculate them, so one may still be lower."]}, "run_times": {"this_property": ["Our DFT code, r²SCAN single point with Bader charges (8 atoms, 540 k-points): 27 s on 4 vCPUs (AMD EPYC)."]}}